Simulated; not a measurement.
{"formula": "Ba4GaO", "space_group": "P2_1/m", "property": "surface energy and work function", "of": {"face": "(1 0 1)", "termination": "Ba, with Ba at 0.74 Å and Ga at 1.85 Å beneath it as cut"}, "method": {"name": "r²SCAN on a slab", "program": "dft"}, "notes": ["The cut isn't flat, but goes round some atoms.", "The slab is bare and stoichiometric. A learned potential (PET-OMat) chose its cut and starting positions, from which r²SCAN relaxed it."], "caution": "Some of these results are doubtful; see the notes after them.", "structure": {"cell": {"a": 5.991, "b": 10.869, "c": 7.657, "beta": 92.02}, "sites": [["Ba", "2e", 0.2395, 0.25, 0.2968], ["Ba", "2e", 0.7585, 0.25, 0.6186], ["Ba", "4f", 0.2571, 0.0632, 0.8165], ["Ga", "2e", 0.7344, 0.25, 0.0427], ["O", "2e", 0.1826, 0.25, 0.6195]], "relaxed_in": "r²SCAN", "starting_structure": "a calculated one from the Alexandria database", "slab": {"atoms": 48, "thickness_A": 18.5, "surface_cell": {"a": 9.89, "b": 10.87, "gamma": 90.0}}}, "values": {"surface_energy_J_per_m2": null, "work_function_eV": null}, "ground_state": {"method": "r²SCAN", "program": "dft", "energy_above_hull_meV_per_atom": 37, "magnetic_order": "antiferromagnetic"}, "notes_on_the_results": {"notes": ["More than 3.5 Å below the face, neighbouring atoms move 0.5 Å against each other as the slab relaxes, so it may no longer be a piece of this crystal. So its figures are unreliable, and none is given as a value.", "The cut breaks 5.6 Ba–Ga (3.54 to 3.87 Å) bonds per nm², besides 1.9 Ba–O (3.45 Å) contacts, for the two new faces together.", "The remaining notes are on the crystal's structure and ground state.", "The crystal's relaxation moved far from the starting structure.", "DFT often gives a metal weak moments that the real one lacks, so this one's may not be real."], "on_the_method": {"known_error": "None applies, since it gives no value."}}, "run_times": {"this_property": ["The learned potential PET-OMat, first guess at the structure, which DFT may not use (24 atoms): 12 s on 4 vCPUs (AMD EPYC).", "The learned potential PET-OMat, screening and relaxations of candidate slabs, 4 runs: from 52 s (at most 96 atoms, 1 face) to 8.2 min (at most 96 atoms, 12 faces) on 16 vCPUs (AMD EPYC), summing to 15 min.", "r²SCAN relaxation in a fixed cell, 5 runs (16 k-points, spin-polarised, cell with vacuum): from 1.8 min (24 atoms, 6 steps) to 20 min (48 atoms, 6 steps) on 16 vCPUs, summing to 42 min.", "r²SCAN single point, 7 runs (spin-polarised): from 1.8 min (24 atoms, 36 k-points, cell with vacuum) to 22 min (48 atoms, 30 k-points, cell with vacuum) on 16 vCPUs, summing to 53 min.", "Together these used 29 vCPU-hours.", "These runs were for 4 cuts of its faces together."]}}